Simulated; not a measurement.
{"formula": "W2MoTe4Se2", "space_group": "P3m1", "property": "relaxed structure and formation energy", "method": {"name": "r²SCAN+rVV10", "program": "our DFT code", "known_error": "On layered crystals in our tests, it missed measured formation enthalpies by 0.08 eV per atom and volumes by 1.9% on average. Its competing phases and elements may have used any of our builds. Put on one zero, their energies agreed within 0.13 meV per atom in nine of ten, but about one magnetic run in fifty ended in another state."}, "notes": ["A learned potential took the relaxation's first steps, and DFT finished it. No distortion of lower symmetry was looked for, except any that an order of spins or orbitals brings, so the crystal may be unstable against one.", "The values with spin–orbit coupling rest on a further run, with no atom moved. All the others leave it out. In our tests on six compounds, our DFT code and VASP differed by 0.01 eV per atom on average in the coupling's effect on the formation energy. The states at the Fermi level that it has with the coupling are averaged over about 0.1 eV.", "The hull is built from a list of measured and predicted phases of these elements, in the same method. Most of those were relaxed by a learned potential and then loosely by DFT, which in a few left the potential's cell as it was.", "In our tests the cohesive energies of 22 transition metals missed by 0.4 eV per atom on average, and a compound carries its elements' errors in proportion.", "A label such as W1 counts that element's sites, in the structure's order.", "The formation energy is relative to bcc W, bcc Mo, trigonal Te and trigonal Se.", "With spin–orbit coupling a gap in r²SCAN+rVV10 is usually too narrow, so it needn't be nearer the real one than the gap without."], "caution": "Some of these results are doubtful; see the notes after them.", "structure": {"cell": {"a": 3.457, "c": 21.425}, "sites": [["W", "1a", 0, 0, 0], ["W", "1b", "1/3", "2/3", 0.3355], ["Mo", "1a", 0, 0, 0.6521], ["Te", "1a", 0, 0, 0.2499], ["Te", "1a", 0, 0, 0.421], ["Te", "1b", "1/3", "2/3", 0.0855], ["Te", "1b", "1/3", "2/3", 0.9145], ["Se", "1b", "1/3", "2/3", 0.5769], ["Se", "1b", "1/3", "2/3", 0.7272]], "relaxed_in": "r²SCAN+rVV10", "before_relaxation": {"source": "a calculated one from the Alexandria database", "space_group": "P3m1", "cell": {"a": 3.476, "c": 22.676}, "sites": [["W", "1a", 0, 0, 0], ["W", "1b", "1/3", "2/3", 0.334], ["Mo", "1a", 0, 0, 0.6508], ["Te", "1a", 0, 0, 0.2524], ["Te", "1a", 0, 0, 0.4156], ["Te", "1b", "1/3", "2/3", 0.0816], ["Te", "1b", "1/3", "2/3", 0.9184], ["Se", "1b", "1/3", "2/3", 0.5791], ["Se", "1b", "1/3", "2/3", 0.7223]]}}, "values": {"formation_energy_eV_per_atom": -0.27, "energy_above_hull_meV_per_atom": 75, "cohesive_energy_eV_per_atom": 4.52, "band_gap_eV": 0.21, "gap_is_direct": true, "least_direct_gap_eV": 0.21, "density_g_per_cm3": 8.48, "volume_Å3_per_atom": 24.64, "magnetic_order": "none", "formation_energy_with_spin_orbit_eV_per_atom": -0.249, "band_gap_with_spin_orbit_eV": 0.0, "states_at_fermi_level_with_spin_orbit_per_eV_per_atom": 0.02, "dimensions_of_bonding": 2, "is_polar": true, "nearest_neighbours_Å": {"Mo–Se": 2.56, "W–Te": 2.71}, "neighbours": {"W1 and W2": "6 Te at 2.71 Å and 6 W at 3.46 Å [WTe₆ trigonal prism]", "Mo": "6 Se at 2.56 Å [MoSe₆ trigonal prism]", "Te1, Te2, Te3 and Te4": "3 W at 2.71 Å", "Se1 and Se2": "3 Mo at 2.56 Å"}, "shortest_distances_of_other_pairs_Å": {"Mo–Mo": 3.46}, "lowest_mixture_of_other_formulas": [{"formula": "MoTe2", "space_group": "P6_3/mmc", "share_of_atoms": 0.333, "formation_energy_eV_per_atom": -0.306, "structure_is_from": "the Materials Project"}, {"formula": "WSe2", "space_group": "P6_3/mmc", "share_of_atoms": 0.333, "formation_energy_eV_per_atom": -0.614, "structure_is_from": "the Materials Project"}, {"formula": "WTe2", "space_group": "Pmn2_1", "share_of_atoms": 0.333, "formation_energy_eV_per_atom": -0.115, "structure_is_from": "the Materials Project"}], "energy_above_that_mixture_meV_per_atom": 75}, "notes_on_the_results": {"notes": ["With a gap as narrow as this crystal's, r²SCAN+rVV10 can put the wrong valley lowest, as it does in Ge.", "Through its 6 Te, each W shares edges with 6 W. Through its 6 Se, Mo shares edges with 6 Mo.", "The strongest bonds, judged by their lengths, form layers, and the shortest contact between those is Te–Se at 3.89 Å.", "Another structure of this formula, one from the Materials Project in space group P3m1 too but with its atoms arranged differently, lies 23 meV per atom below the crystal. That structure has a formation energy of −0.293 eV per atom and 24.7 Å³ per atom, and is listed with 9 atoms in its primitive cell. On its own mesh of k-points, that structure's gap is 0.5 eV in r²SCAN+rVV10 (a full calculation, which looks between those k-points, may find it up to 1 eV narrower, or closed).", "No moments survive from a start with parallel spins.", "The band gap is direct, at H. The conduction bands are as low at K, to within 0.01 eV.", "With spin–orbit coupling any gap is at most 0.01 eV.", "In r²SCAN+rVV10, a gap as narrow as this crystal's is often half the real one, or less."]}, "run_times": {"relaxation_and_ground_state": ["The learned potential PET-MAD, first guess at the structure, which DFT may not use (9 atoms): 14 s on 4 vCPUs (AMD EPYC).", "Our DFT code, r²SCAN+rVV10 single point, 5 runs (9 atoms): from 14 s (98 k-points, light settings) to 29 s (288 k-points) on 4 vCPUs (Intel Xeon), summing to 1.7 min.", "Our DFT code, r²SCAN+rVV10 relaxation, 3 runs (9 atoms): from 9 s (225 k-points, 2 steps) to 29 s (144 k-points, 7 steps) on 16 vCPUs (Intel Xeon), summing to 48 s.", "Our DFT code, r²SCAN+rVV10 single point with band energies (9 atoms, 144 k-points, bands at 78 k-points): 16 s on 16 vCPUs (Intel Xeon).", "Our DFT code, r²SCAN+rVV10 single point with band energies (9 atoms, 144 k-points, bands at 10 k-points): 23 s on 4 vCPUs (Intel Xeon).", "Our DFT code, r²SCAN+rVV10+SOC single point with band energies (9 atoms, 98 k-points, bands at 11 k-points): 17 s on 16 vCPUs (Intel Xeon).", "Our DFT code, r²SCAN+rVV10+SOC single point with density of states (9 atoms, 144 k-points, 1,152-point k-mesh for the density of states): 3.5 min on 16 vCPUs (Intel Xeon).", "Together these used 88 vCPU-minutes."]}}